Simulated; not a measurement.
{"series": "A molecule breaks one of a surface atom's bonds (the etchant: H₂O₂; the proton's relay: none; the atom's end groups: F₂; the atom's bonds to the solid: 2; the earlier steps: 1 × HF; the kind of bond: one to the solid)", "what_changes": "the surface and its site, and where an atom has unlike bonds the one that breaks", "about": "These values are gathered from the members' own records, and the series may have further members that aren't given here. A pair of members is compared in the methods that have both. The methods disagree on it if two put it in opposite orders, each by more than any stated margin, and it's otherwise too close to tell if one is within that margin. Signs are counted likewise. A percentage is null where the mean size is within the margin. Agreement between methods doesn't show that they're right.", "quantities": [{"quantity": "the reaction energy, in eV", "methods_and_checks": ["Plane-wave PAW DFT on slabs in VASP 6.6.1, with no zero-point terms. A learned potential proposed the structures, r²SCAN+rVV10 converged them, and any other method is a single point on those. Where 17 saddles from the same search were set against experiments, mostly for small molecules on silicon and metals, r²SCAN+rVV10's energy from the gas was off by 0.38 eV on average (70% of their mean size), and too low in 16. Against seven measured activation energies of eliminations from silanes, halodisilanes and germanes in the gas, r²SCAN+rVV10 with zero-point terms was off by 0.18 eV on average (8%), and missed our mark on the changes between like reactions (0.28 eV off, or about 100% of their mean size). On those molecules ωB97M-V (7%) and CCSD(T) (5%) met our marks. The highest step of one atom's removal didn't predict the measured activation energies of eight whole etches of Si and SiO₂, and missed our mark. Three of those, all by halogens or their atoms, had a stage for which no path to a stable product was found, and the other five were off by 0.8 eV on average (about 80%). These checks, and any counts of repeated searches, are from calculations in our DFT code, another code. The quickest 26 of 28 steps that were searched afresh in both codes had the same sort of outcome, though in one a search found only a part of the path. Their r²SCAN+rVV10 barriers and other energies differed by a mean 0.018 eV (under 2%), and by at most 0.05 eV but for two reaction energies (0.13 and 0.28 eV), whose searches probably found different products. The other 2 weren't compared. RPBE has no dispersion term, so can put a state that dispersion binds, as it does a large adsorbed molecule, far too high. The methods' agreement is therefore also counted without it."], "members": [{"member": "Si(110), with one H on each top Si atom; site 1; (*Si)(*SiH)SiF₂; bond to *Si (a back bond)", "note": "Its own record lists a doubt. A search for the etchant's first reaction there has a record of its own. Earlier steps pressed their atoms into a tight place, and the value includes the relief of any strain there.", "r²SCAN+rVV10": -5.91, "HSE06-D3(BJ)": -5.65, "rev-vdW-DF2": -5.53, "RPBE": -5.18}, {"member": "Si(110), with one H on each top Si atom; site 1; (*Si)(*SiH)SiF₂; bond to *SiH (a chain bond)", "note": "Its own record lists a doubt. A search for the etchant's first reaction there has a record of its own. Earlier steps pressed their atoms into a tight place, and the value includes the relief of any strain there. It's to the lowest product found. The first search's product gives -4.92 eV in r²SCAN+rVV10.", "r²SCAN+rVV10": -5.01, "HSE06-D3(BJ)": -4.76, "rev-vdW-DF2": -4.57, "RPBE": -3.55}], "agreement": {"margin": 0.03, "all methods but RPBE": {"on_each_member's_sign": {"agree": 2, "disagree": 0}, "on_each_pair's_order": {"agree": 1, "disagree": 0}}, "all methods": {"on_each_member's_sign": {"agree": 2, "disagree": 0}, "on_each_pair's_order": {"agree": 1, "disagree": 0}}, "HSE06-D3(BJ) against r²SCAN+rVV10": {"on_each_member's_sign": {"agree": 2, "disagree": 0}, "on_each_pair's_order": {"agree": 1, "disagree": 0}, "mean_difference": 0.255, "mean_absolute_difference_as_percent_of_the_mean_size": 4.7, "mean_absolute_difference_in_changes_between_members_as_percent_of_their_mean_size": 1.1}, "rev-vdW-DF2 against r²SCAN+rVV10": {"on_each_member's_sign": {"agree": 2, "disagree": 0}, "on_each_pair's_order": {"agree": 1, "disagree": 0}, "mean_difference": 0.41, "mean_absolute_difference_as_percent_of_the_mean_size": 7.5, "mean_absolute_difference_in_changes_between_members_as_percent_of_their_mean_size": 6.7}, "RPBE against r²SCAN+rVV10": {"on_each_member's_sign": {"agree": 2, "disagree": 0}, "on_each_pair's_order": {"agree": 1, "disagree": 0}, "mean_difference": 1.1, "mean_absolute_difference_as_percent_of_the_mean_size": 20.1, "mean_absolute_difference_in_changes_between_members_as_percent_of_their_mean_size": 81.1}}}]}